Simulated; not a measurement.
{"formula": "RbAc(HF2)2F2", "space_group": "C2/c", "property": "spin–orbit splittings at the band edges", "method": {"name": "r²SCAN with spin–orbit coupling", "program": "dft", "known_error": "In our tests on 11 semiconductors with no atom heavier than tellurium, r²SCAN's split-off energies were typically 5% under the measured ones (in Carrier and Wei, arXiv:cond-mat/0403409), while its gaps are usually too narrow, and its spin splittings have had only one test against measurement (Sakano et al., arXiv:1205.3005)."}, "notes": ["The bands, and so the gap, were made self-consistent with spin–orbit coupling, with no atom moved.", "The crystal has an inversion, which with time reversal keeps every level twofold, so no band's spins are split.", "The remaining notes are on the crystal's structure and ground state.", "The gap of a halide in r²SCAN is typically 25 to 35% too narrow, by our tests."], "structure": {"cell": {"a": 9.065, "b": 9.527, "c": 7.891, "beta": 125.89}, "sites": [["Rb", "4e", 0, 0.1503, 0.25], ["Ac", "4e", 0, 0.595, 0.25], ["H", "8f", 0.2003, 0.0936, 0.7324], ["F", "8f", 0.0755, 0.3865, 0.4841], ["F", "8f", 0.1941, 0.0117, 0.6275], ["F", "8f", 0.2058, 0.1755, 0.8432]], "relaxed_in": "r²SCAN", "starting_structure": "a calculated one from the Alexandria database"}, "values": {"r²SCAN_gap_without_the_coupling_eV": 7.61, "r²SCAN_gap_with_the_coupling_eV": 7.56, "valence_top_at": "Γ", "conduction_bottom_at": "Γ", "valence_spin_splitting_meV": 0, "valence_spin_splitting_coefficient_α_eV_Å": 0, "conduction_spin_splitting_meV": 0, "conduction_spin_splitting_coefficient_α_eV_Å": 0}, "ground_state": {"method": "r²SCAN", "program": "dft", "energy_above_hull_meV_per_atom": 37, "magnetic_order": "none"}, "notes_on_the_results": {"notes": ["Without the coupling, neither edge is a threefold level that lies clear of the other bands, so no split-off energy is given."]}, "run_times": {"this_property": ["r²SCAN+SOC single point with band energies (20 atoms, 32 k-points, with a search for the band edges over many further k-points): 5.6 min on 16 vCPUs (Intel Xeon)."]}}